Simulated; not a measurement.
{"fragment": "cyclo[C(CF3)CHC(CF3)OSiHO]", "formula": "SiC5H2O2F6", "face": "Cu(111)", "about": "Part of a network of reactions for the thermal atomic layer deposition of Cu on itself. The slab was cut from the crystal at rev-vdW-DF2's lattice (a = 3.608 Å), and is 6.2 Å thick, with its lowest 50% of atoms held. In rev-vdW-DF2's tests of this slab with Cl, CO and an adatom, a finer k-mesh than the energies' moved an energy of adsorption by up to 0.02 eV (1.4%), a wider cell (where the site was the same) by 0.03 eV (2.2%), and more held layers by 0.04 eV (3.0%), where the percentages are of those energies' mean size.", "method": "Plane-wave PAW DFT. rev-vdW-DF2 made the structures and vibrations, from starts that learned potentials proposed, and r²SCAN+rVV10, optB88-vdW and RPBE are single points on those structures. optB88-vdW is close kin to rev-vdW-DF2, so their agreement shows little, and RPBE has no dispersion, so it binds large fragments too weakly. A star marks what is adsorbed. Each fragment is alone in its cell on a clean face, where a film that grows is crowded and rough. Energies are electronic, with no zero-point energy unless they say so. The slab is Cu100, with its lowest 50 atoms held, in a cell of 1.41 nm² by 25 Å, with a dipole correction. Its k-mesh is 2×2 shifted for structures and 3×3 shifted for energies, which are extrapolated from a Gaussian smearing of 0.2 eV. Each energy had a search for lower electronic states. rev-vdW-DF2's also tested for a magnet, and the other methods have spin only where it found one. Free molecules and solids were relaxed in rev-vdW-DF2 too, in cells and meshes of their own, and each method has one cutoff for them and the slab. Atoms count as bonded within 1.22 times the sum of their covalent radii plus 0.1 Å, and hollows of different stacking aren't told apart. Wavenumbers are with the slab held still, so by the reduced mass the stretch of a bond to one of its atoms is too low, by up to about half where that atom is much the lighter.", "search": "The learned potential PET-MAD relaxed 112 starts, which were made by docking it at random sites. It then tried 96 changes to the lowest. Another learned potential relaxed 144 more starts. DFT relaxed 4 of the proposed structures.", "known_errors": ["Against 9 binding energies of H, O and small molecules on Ru, Rh and Ir, derived from measurements, the mean absolute error was 0.33 eV (29% of the mean size) in rev-vdW-DF2, 0.49 (43%) in r²SCAN+rVV10, 0.33 (29%) in optB88-vdW and 0.29 (25%) in RPBE. In rev-vdW-DF2, all of them were too strong. RPBE's error is mostly that of NH₃ and two alkanes, which it binds too weakly or not at all. In rev-vdW-DF2, 7 differences between them of over 0.2 eV (0.61 on average) were 25% off, and 100% had the right sign. So rev-vdW-DF2 missed our pass mark (0.2 eV and 25%, with differences under 50% off and 85% right in sign). Trends between faces are barely tested. No measured case had a halogen, a precursor or a large ligand, or was on Mo or a compound.", "A random 75 early fragments were searched again, about three times as hard and from another seed. In rev-vdW-DF2 that found a state over 0.1 eV lower (3% of a mean formation energy) in 6 of them, by at most 0.8 eV. The larger ones among them had had about 50 to 65 starts on PET-MAD, where later ones have 112."], "first_starts_that_became_something_else_on_PET-MAD": {"cyclo[C(CF3)CHC(CF3)OSiO]* + H*": 14, "cyclo[C(CF2)CHC(CF3)OSiHFO]*": 2, "[F][C]([F])([F])[C]12[O][SiH]134[O][C]3([C]([F])([F])[F])[CH]24*": 1, "cyclo[C(CF)CHC(CF3)OSiHO]* + 2 F*": 1, "others": 3}, "formation_energy_eV": {"reaction": "6 HF(g) + 5 CH4(g) + 2 H2O(g) + SiH4(g) → cyclo[C(CF3)CHC(CF3)OSiHO]* + 16 H2(g)", "rev-vdW-DF2": 7.9, "r²SCAN+rVV10": 8.17, "optB88-vdW": 7.53, "RPBE": 11.42, "range": "3.89 eV, 44% of their mean size (0.64 eV without RPBE)", "signs": "agree"}, "in_rev-vdW-DF2": {"bonded": "C to 1 Cu; Si to 3 Cu", "bonds_to_the_slab_Å": {"C5–Cu(s)": [2.09], "Si14–Cu(s)": [2.35, 2.59, 2.88]}, "own_bonds_Å": {"F1–C2": 1.36, "C2–F3": 1.36, "C2–F4": 1.36, "C2–C5": 1.52, "C5–C6": 1.48, "C6–C8": 1.36, "C8–C9": 1.51, "C9–F10": 1.36, "C9–F11": 1.35, "C9–F12": 1.35, "C8–O13": 1.35, "O13–Si14": 1.72, "Si14–H15": 1.49, "C5–O16": 1.42, "Si14–O16": 1.7}, "bader_charge_e": -0.39, "bader_charges_e": {"F1": -0.65, "C2": 1.72, "F3": -0.61, "F4": -0.64, "C5": 0.38, "C6": -0.05, "C8": 0.58, "C9": 1.75, "F10": -0.64, "F11": -0.64, "F12": -0.61, "O13": -1.31, "Si14": 2.15, "O16": -1.29}, "work_function_eV": {"clean": 5.04, "with_it": 5.38}, "d_band_centre_of_the_bonded_atoms_when_clean_eV": -2.45, "largest_move_of_a_slab_atom_Å": 0.17, "wavenumbers_cm-1": "20 26 41 43 53 70 84 102 121 154 199 212 235 259 276 295 339 365 382 400 475 505 536 539 602 619 638 688 698 715 741 748 785 814 880 969 1031 1056 1068 1077 1108 1135 1173 1249 1317 1546 2151 3108", "poses_and_their_eV_above_it_on_the_structures_mesh": [["C to 1 Cu; Si to 3 Cu", 0.0], ["C to 1 Cu; Si to 2 Cu", 0.0]], "structure_Å": "F1 0.00 0.00 2.82; C2 1.28 0.42 3.02; F3 1.43 0.61 4.35; F4 2.11 -0.61 2.69; C5 1.58 1.69 2.23; C6 0.67 2.78 2.62; H7 -0.39 2.53 2.75; C8 1.08 4.03 2.98; C9 0.14 5.06 3.57; F10 0.27 6.27 2.95; F11 -1.15 4.68 3.47; F12 0.41 5.26 4.88; O13 2.35 4.48 2.92; Si14 3.51 3.53 2.07; H15 4.73 3.71 2.90; O16 2.95 1.97 2.46; Cu(s) 1.29 1.52 0.17; Cu(s) 3.88 1.54 0.02; Cu(s) 2.63 3.83 -0.09; Cu(s) 5.11 3.77 0.05"}, "run_times": ["a search for a fragment's poses with the learned potential PET-MAD (116 atoms): 1,639 s on 16 vCPUs (Intel Xeon).", "relaxations with a learned potential, and not DFT (116 atoms): 43 s on one shared H100.", "rev-vdW-DF2 relaxation of a slab, 5 runs (100 to 116 atoms): 52 to 819 s each on 16 vCPUs (AMD EPYC, Intel Xeon).", "rev-vdW-DF2 single point on a slab, with a search for lower electronic states, 3 runs (100 to 116 atoms): 39 to 812 s each on 16 vCPUs (AMD EPYC, Intel Xeon).", "r²SCAN+rVV10 single point on a slab, with a search for lower electronic states, 2 runs (100 to 116 atoms): 264 to 832 s each on 16 vCPUs (AMD EPYC, Intel Xeon).", "optB88-vdW single point on a slab, with a search for lower electronic states, 2 runs (100 to 116 atoms): 130 to 194 s each on 16 vCPUs (AMD EPYC, Intel Xeon).", "RPBE single point on a slab, with a search for lower electronic states, 2 runs (100 to 116 atoms): 118 to 144 s each on 16 vCPUs (Intel Xeon).", "rev-vdW-DF2 force constants of an adsorbate by finite differences in the DFT code, 3 runs (116 atoms): 1,196 to 5,113 s each on 16 vCPUs (AMD EPYC, Intel Xeon)."]}